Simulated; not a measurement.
{"formula": "CoZn2", "space_group": "Cmcm", "property": "orbital make-up of the electronic states", "method": {"name": "r²SCAN, with Löwdin's projections of the states", "program": "our DFT code", "known_error": "In our tests on 61 crystals, our DFT code and VASP agreed within 0.05 eV on a centre and 1 point on a share nine times in ten, but another choice of orbitals often changes a share by 10 to 60% of itself, and typically moves a centre by 0.1 eV, or by 0.3 for an early metal's d and 0.7 for a metal's p."}, "notes": ["Our DFT code projects the states on free atoms' orbitals, made orthogonal by Löwdin's method, and our own script averages over energy, so counts and shares are approximate.", "A shell's centre is the mean energy of the middle 80% of its filled states, over all its element's atoms, and its marks are the means around their 10% and 90% points. Its count includes its share of the bonds, so a formally empty shell has one too.", "In our tests against measurement (in arXiv:1505.05245 and arXiv:2007.11150), r²SCAN put the d states of Zn and Cd 1.6 to 3.2 eV too high.", "Energies are from the Fermi level, and states are counted down to −12 eV, or −17 for Zn 3d. A shell may have gaps between its marks, so its centre is a mean and needn't be a level. Weight in a distant band can pull a mark far out, and the centre too.", "Densities of states are of both spins, and are converged to about 5%, except beside narrow peaks and in dips. Those at the Fermi level are averaged over about 0.1 eV, so beside a steep edge they take in its tail.", "The remaining notes are on the crystal's structure and ground state.", "r²SCAN puts the magnetic metals Cr, Fe and Co too low in energy beside many of their compounds, so one that has been made can seem unstable, most of all where that element is among its competing phases.", "r²SCAN can give a metal moments that are too large, or that the real one lacks, and can choose the wrong order."], "caution": "Some of these results are doubtful; see the notes after them.", "structure": {"cell": {"a": 2.556, "b": 13.703, "c": 4.25}, "sites": [["Co", "4c", 0, 0.1149, 0.25], ["Zn", "4c", 0, 0.4479, 0.25], ["Zn", "4c", 0, 0.7798, 0.25]], "relaxed_in": "r²SCAN", "starting_structure": "a calculated one from the Open Quantum Materials Database"}, "values": {"filled_shells": {"Co 3d": {"electrons_per_atom": 8.0, "centre_eV": -2.17, "lower_mark_eV": -3.9, "upper_mark_eV": -0.7}, "Zn 3d": {"electrons_per_atom": 10.0, "centre_eV": -7.79, "lower_mark_eV": -8.5, "upper_mark_eV": -7.1}}, "states_at_the_fermi_level_per_eV_per_atom": 0.24, "mean_states_per_eV_per_atom_in_ranges_from_the_fermi_level": {"−1.5 to 0 eV": 0.7, "−0.3 to 0 eV": 0.31, "0 to 0.3 eV": 0.36, "0 to 1.5 eV": 0.5}, "shares_at_the_fermi_level_percent": {"Co 3d": 59, "Zn 3d": 2, "the rest": 40}, "states_at_the_fermi_level_per_eV_per_atom_of_its_element": {"Co 3d": 0.43, "Zn 3d": 0.006}}, "ground_state": {"method": "r²SCAN", "program": "our DFT code", "energy_above_hull_meV_per_atom": 74, "magnetic_order": "antiferromagnetic"}, "notes_on_the_results": {"notes": ["Within 1.5 eV of the Fermi level the density of states, per eV and atom and averaged over about 0.1 eV, is highest (0.98) at +0.75 eV. It stays above half of that from +0.28 to +0.97 eV. Within 1.5 eV of the Fermi level it is lowest (0.24) at the Fermi level.", "The rest of the states lies in shells that aren't named, such as most elements' outer s, or in no orbital, as between the atoms. At the Fermi level it is so large that the named shells are a poor description. Most metals' empty p shells aren't projected on, so their neighbours' counts and shares take in part of that weight.", "The remaining notes are on the crystal's structure and ground state.", "In its magnetic order, a distortion shifts atoms by up to 0.03 Å, which is averaged out in the structure that is given."]}, "run_times": {"this_property": ["Our DFT code, r²SCAN single point with density of states (12 atoms, 784 k-points, 5,408-point k-mesh for the density of states, spin-polarised): 7.8 min on 16 vCPUs (AMD EPYC)."]}}